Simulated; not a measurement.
{"formula": "CsRb2MnBr5", "space_group": "I4/mcm", "property": "relaxed structure and formation energy", "method": {"name": "r²SCAN+U+rVV10 (U = 1.7 eV on Mn)", "program": "dft", "known_error": "On oxides and halides with a U in our tests, it missed measured formation enthalpies by 0.03 eV per atom and volumes by 2% on average. Its competing phases and elements may have used any of our builds. Put on one zero, their energies agreed within 0.13 meV per atom in nine of ten, but about one magnetic run in fifty ended in another state."}, "notes": ["A learned potential took the relaxation's first steps, and DFT finished it. No distortion of lower symmetry was looked for, except any that an order of spins or orbitals brings, so the crystal may be unstable against one.", "The hull is built from a list of measured and predicted phases of these elements, in the same method. Most of those were relaxed by a learned potential and then loosely by DFT, which in a few left the potential's cell as it was.", "The energies of the metals with a U, and of O₂, F₂ and Cl₂, each have a shift that is fitted to measured formation enthalpies.", "A label such as Br1 counts that element's sites, in the structure's order.", "The formation energy is relative to bcc Cs, bcc Rb, Mn's fitted energy and solid Br₂.", "Our list of phases has no other structure of this formula, so none was compared.", "In our tests on five chlorides and bromides, the gap in r²SCAN with a U was up to 1.5 eV too narrow.", "r²SCAN+U+rVV10 can choose the wrong magnetic order, or give one to a crystal that really has none."], "caution": "Some of these results are doubtful; see the notes after them.", "values": {"formation_energy_eV_per_atom": -1.788, "energy_above_hull_meV_per_atom": 7, "band_gap_eV": 4.26, "gap_is_direct": false, "least_direct_gap_eV": 4.35, "density_g_per_cm3": 3.94, "volume_Å3_per_atom": 35.5, "magnetic_order": "antiferromagnetic", "kind_of_order_is_decided_in_this_method": false, "net_moment_μB_per_formula_unit": 0.0, "dimensions_of_bonding": 3, "is_polar": false, "nearest_neighbours_Å": {"Mn–Br": 2.49, "Rb–Br": 3.37, "Cs–Br": 3.8}, "neighbours": {"Cs": "10 Br (2 at 3.80 and 8 at 3.82 Å)", "Rb": "8 Br (2 at 3.37, 2 at 3.46 and 4 at 3.60 Å)", "Mn": "4 Br at 2.49 Å [MnBr₄ tetrahedron, angles 103 to 113°]", "Br1": "4 Rb at 3.46 Å and 2 Cs at 3.80 Å", "Br2": "1 Mn at 2.49 Å, 3 Rb (1 at 3.37 and 2 at 3.60 Å) and 2 Cs at 3.82 Å"}, "lowest_mixture_of_other_formulas": [{"formula": "CsMnBr3", "space_group": "P6_3/mmc", "share_of_atoms": 0.556, "formation_energy_eV_per_atom": -1.643, "structure_is_from": "the Materials Project"}, {"formula": "RbBr", "space_group": "Pm-3m", "share_of_atoms": 0.444, "formation_energy_eV_per_atom": -1.985, "structure_is_from": "the Materials Project"}], "energy_above_that_mixture_meV_per_atom": 7}, "structure": {"cell": {"a": 9.164, "c": 15.219}, "sites": [["Cs", "4a", 0, 0, 0.25], ["Rb", "8h", 0.1564, 0.6564, 0], ["Mn", "4b", 0, 0.5, 0.25], ["Br", "4c", 0, 0, 0], ["Br", "16l", 0.1504, 0.6504, 0.3523]], "relaxed_in": "r²SCAN+U+rVV10 (U = 1.7 eV on Mn)", "before_relaxation": {"source": "a calculated one from the Alexandria database", "space_group": "I4/mcm", "cell": {"a": 9.568, "c": 15.431}, "sites": [["Cs", "4a", 0, 0, 0.25], ["Rb", "8h", 0.1635, 0.6635, 0], ["Mn", "4b", 0, 0.5, 0.25], ["Br", "4c", 0, 0, 0], ["Br", "16l", 0.1438, 0.6438, 0.3507]]}}, "notes_on_the_results": {"notes": ["The lowest orders that were compared lie within 1 meV per magnetic atom of each other, so in this method the crystal would order only below about 10 K, if at all, unless other pairs of spins couple more strongly.", "The RbBr in the mixture lies 3 meV per atom below its usual form, which is in space group Fm-3m (COD 9009737).", "The relaxed crystal is itself among the listed phases, one from Alexandria.", "The magnetic order is undecided, since the lowest states are too close to rank with confidence.", "The gap depends on the order: in r²SCAN+U+rVV10 and on the same k-points, another state, with a net moment of 5.0 μB per formula unit, has a gap that is 0.14 eV narrower.", "Occupations of the d shells' natural orbitals, out of 1 for each spin, with U = 1.7 eV on Mn: Mn, majority 1.00 × 3, 0.99 × 2 and minority 0.08 × 2, 0.07, 0.04 × 2.", "The band gap is indirect, from the zone-boundary point k = (0, 0, 1) to Γ. The least direct gap lies at Γ. Here k is in the reciprocal axes of the conventional cell."]}, "run_times": {"relaxation_and_ground_state": ["The learned potential PET-OMat, first guess at the structure, which DFT may not use (18 atoms): 10 s on 4 vCPUs (AMD EPYC).", "r²SCAN+U+rVV10 single point, 4 runs (18 atoms, spin-polarised): from 33 s (16 k-points) to 57 s (16 k-points, light settings) on 4 vCPUs (Intel Xeon), summing to 3.0 min.", "r²SCAN+U+rVV10 single point, 5 runs (36 atoms, spin-polarised, light settings): from 14 s (8 k-points) to 37 s (16 k-points) on 16 vCPUs (Intel Xeon), summing to 1.7 min.", "r²SCAN+U+rVV10 relaxation, 3 runs (18 atoms, spin-polarised): from 18 s (16 k-points, 6 steps) to 30 s (75 k-points, 2 steps) on 16 vCPUs (Intel Xeon), summing to 70 s.", "r²SCAN+U+rVV10 single point with band energies, 2 runs (18 atoms, 75 k-points, spin-polarised): 36 s (bands at 19 k-points) and 38 s (bands at 37 k-points) on 16 vCPUs (Intel Xeon).", "Together these used 79 vCPU-minutes."]}}